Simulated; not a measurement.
{"formula": "Ga3AlP4", "space_group": "P-43m", "property": "point defect", "of": {"defect": "interstitial H"}, "method": {"name": "r²SCAN supercell at one k-point, searched from several starting structures in PBEsol, corrected for its size, and set against HSE06's band edges, with the energies of the states that are stable or nearly so from a larger supercell of 96 atoms", "program": "VASP 6.6.1, with our DFT code for the band edges and the permittivity, and pydefect 0.10.1 for the correction", "known_error": "Hydrogen's levels were 0.07 eV from measured ones on average in eight semiconductors; formation energies were 0.5 eV off for Schottky and Frenkel pairs, nearly all in halides, and a like calculation of neutral oxygen vacancies was 0.8 eV off; those tests had no larger supercell."}, "notes": ["H₂ is taken as no richer than at 1000 K and 1 bar, and all else is at 0 K.", "Only its likeliest places were calculated, so a lower one may have been missed. Only the nearest neighbours are listed, so longer bonds may be left out.", "The remaining notes are on the crystal's structure and ground state.", "The gap in r²SCAN is typically 20 to 30% too narrow, by our tests."], "values": {"host_band_gap_eV": 2.29, "stable_charges": [1, -1], "transition_levels": [{"charges": "+1/-1", "above_valence_band_eV": 1.3, "below_conduction_band_eV": 0.99}], "formation_energy_with_fermi_level_at_valence_band_top_eV": {"+1": 1.02, "0": 2.83, "-1": 3.62}, "formation_energy_with_fermi_level_in_mid_gap_eV": 2.16, "growth_for_these_energies": {"favours_the_defect": "most", "chemical_potentials_from_elements_at_0_K_eV": {"H": -0.71}, "in_equilibrium_with": ["H₂ gas at 1000 K and 1 bar"]}}, "structure": {"cell": {"a": 5.46}, "sites": [["Ga", "3c", 0, 0.5, 0.5], ["Al", "1a", 0, 0, 0], ["P", "4e", 0.25, 0.25, 0.25]], "relaxed_in": "r²SCAN", "starting_structure": "an ordered model of a disordered alloy, made by putting other elements into a structure from the Materials Project or the Crystallography Open Database and relaxing it with the learned potential PET-OMat"}, "ground_state": {"method": "r²SCAN", "program": "our DFT code", "energy_above_hull_meV_per_atom": 3, "magnetic_order": "none"}, "notes_on_the_results": {"notes": ["Charges from +1 to −1 were calculated, in a supercell of 48 atoms whose images lie 9.5 Å apart. There, at one mean-value k-point, away from Γ, VASP relaxed 14 defect structures with PBEsol, and then, with r²SCAN, the best at each charge that the defect held. A relaxation stops, often at its first step in the second functional, once it is predicted to gain under 4 meV more in the first or 8 meV in the second, and that gain is counted. One that runs out of steps may have up to 50 meV left. The size correction (after Kumagai and Oba) uses a static permittivity of 10.9.", "Aligned by the mean electrostatic potential, HSE06's valence-band top lies 0.27 eV below r²SCAN's, and its conduction-band bottom 0.13 eV above r²SCAN's, whose gap is 1.89 eV with the supercell's settings. Unless it is said below, a deep level stays put while those edges move, so its depth changes by that edge's shift.", "With r²SCAN, VASP also relaxed the states that are stable or nearly so in a larger supercell, of 96 atoms whose images lie 13.4 Å apart, and corrected them likewise. That changed their energies by −0.05 eV at +1, −0.01 eV at 0 and −0.01 eV at −1. The results include those changes, while the structures and any other state's energy are the first cell's. Counting from the valence-band top, the first cell alone gave (+1/−1) at 1.29 eV.", "The level (+1/−1) takes more than one electron at once (negative U), and there the charge 0 lies 0.51 eV higher.", "At a charge of +1, it has 1 P at 1.40 Å. At a charge of −1, it has 1 Al at 1.72 Å."]}, "run_times": {"this_property": ["Our DFT code, r²SCAN single point (8 atoms, 54 k-points): 4 s on 4 vCPUs (AMD EPYC).", "Our DFT code, HSE06 single point with band energies (8 atoms, 54 k-points, bands at 2 k-points): 17 s on 16 vCPUs (AMD EPYC).", "Our DFT code, r²SCAN single point with band energies (8 atoms, 108 k-points, bands at 4 k-points): 5 s on 4 vCPUs (AMD EPYC).", "Our DFT code, r²SCAN DFPT Γ-point phonons, permittivity and Born charges with their ground state (8 atoms, 5×5×5 k-mesh, 5×5×5 k-mesh for the density and further k-points of its own for the field's response): 19 s on 16 vCPUs (AMD EPYC).", "pydefect, finite-size charge corrections, 16 runs: 2 to 3 s each on 4 vCPUs (AMD EPYC), summing to 40 s.", "Its runs, timed or not, include those on the perfect crystal, and any on an element, but not those behind its hull of competing phases."]}}